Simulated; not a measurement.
{"formula": "Ba2Pt", "space_group": "R-3m", "property": "phonon spectrum", "method": {"name": "harmonic phonons by finite displacements in r²SCAN+rVV10", "program": "The DFT code for the forces and phonopy 4.13 for the interpolation, with our own scripts for the force constants and sums", "known_error": "In our tests on crystals that r²SCAN makes metals without moments, the entropy at 298 K was typically 2% from the measured one and at worst 13% too low (13 crystals), the highest optical frequency at Γ, without any longitudinal shift, typically 4% and at worst 14% (14), and the zone's boundary wasn't tested."}, "notes": ["The force constants are from frozen waves at 8 distinct wavevectors, on a superlattice that is at least 18 Å across. The softest waves were calculated again with more k-points.", "The electrons are smeared by 0.15 eV, which weakens any anomaly that comes from the Fermi surface.", "The sums over the modes are given whether or not the crystal survives to each temperature, and leave out anharmonicity, thermal expansion and the electrons' part.", "The k-points can move a metal's low modes far: in our tests a denser mesh raised one by half in one metal, and made a large imaginary one real in another.", "An instability that the Fermi surface causes between the calculated wavevectors could be missed, as could a weak one to a uniform strain.", "The Debye temperature is that of a Debye spectrum with the same mean frequency, and can lie far from the usual one, which rests on the sound waves.", "The dispersion's lines are in the reciprocal axes of the conventional cell, and run from Γ up to the wave that doubles the primitive cell. A point with * is interpolated, which is least sure for the lowest branches, and can make a real mode imaginary.", "Wavevectors q are in the reciprocal axes of the conventional cell.", "The values leave out spin–orbit coupling."], "caution": "The crystal's structure or ground state is in some doubt; see the notes after the results.", "values": {"has_imaginary_modes": false, "highest_frequency_cm-1": 108, "optical_frequencies_at_gamma_cm-1": [65, 65, 85, 85, 94, 105], "frequencies_at_zone_boundary_cm-1": {"q = (0, 0, 3/2)": [12, 12, 26, 63, 63, 86, 86, 95, 98], "q = (0, 1/2, 1)": [35, 40, 63, 64, 64, 89, 91, 101, 108], "q = (1/2, 0, 1/2)": [38, 42, 58, 67, 74, 86, 90, 97, 106]}, "dispersion_cm-1": {"(ζ, 0, 0)": {"ζ = 0": [0, 0, 0, 65, 65, 85, 85, 94, 105], "ζ = 3/8*": [34, 37, 60, 67, 71, 86, 89, 97, 103], "ζ = 3/4": [23, 29, 45, 64, 75, 87, 89, 94, 99], "ζ = 9/8*": [18, 18, 28, 64, 67, 86, 89, 93, 98], "ζ = 3/2": [35, 40, 63, 64, 64, 89, 91, 101, 108]}, "(ζ, ζ, 0)": {"ζ = 0": [0, 0, 0, 65, 65, 85, 85, 94, 105], "ζ = 1/6*": [29, 36, 49, 70, 70, 86, 91, 95, 98], "ζ = 1/4": [41, 52, 57, 63, 73, 87, 96, 96, 99], "ζ = 1/3*": [39, 57, 57, 72, 73, 84, 96, 97, 100], "ζ = 1/2": [35, 40, 63, 64, 64, 89, 91, 101, 108]}, "(0, 0, ζ)": {"ζ = 0": [0, 0, 0, 65, 65, 85, 85, 94, 105], "ζ = 3/8*": [4, 4, 9, 65, 65, 85, 85, 94, 104], "ζ = 3/4*": [8, 8, 17, 64, 64, 85, 85, 94, 102], "ζ = 9/8*": [11, 11, 23, 64, 64, 86, 86, 95, 99], "ζ = 3/2": [12, 12, 26, 63, 63, 86, 86, 95, 98]}}, "density_of_states": {"bin_width_cm-1": 10, "percent_of_modes": [0, 2, 6, 10, 7, 8, 13, 10, 16, 21, 8]}, "mean_frequency_cm-1": 70, "mean_frequency_by_element_cm-1": {"Ba": 74, "Pt": 63}, "debye_temperature_of_the_mean_frequency_K": 135, "widest_gap_cm-1": 0, "zero_point_energy_meV_per_atom": 13.1, "vibrational_free_energy_meV_per_atom": {"50 K": 10, "100 K": -1, "200 K": -39, "298 K": -90, "600 K": -290, "1000 K": -616}, "vibrational_entropy_J_per_K_mol_atoms": {"50 K": 13.9, "100 K": 28.1, "200 K": 44.6, "298 K": 54.4, "600 K": 71.7, "1000 K": 84.4}, "isochoric_heat_capacity_J_per_K_mol_atoms": {"50 K": 17.7, "100 K": 22.7, "200 K": 24.4, "298 K": 24.7, "600 K": 24.9, "1000 K": 24.9}, "isochoric_specific_heat_at_298_K_J_per_g_K": 0.158, "mean_on_site_force_constant_N_per_m": {"Ba": 48, "Pt": 54}, "rms_displacement_along_one_axis_at_298_K_Å": {"Ba": 0.15, "Pt": 0.153}, "rms_displacement_along_one_axis_at_0_K_Å": {"Ba": 0.045, "Pt": 0.042}, "rms_displacement_by_axis_at_298_K_Å": {"Ba": {"c": 0.161, "perpendicular to c": 0.144}, "Pt": {"c": 0.181, "perpendicular to c": 0.138}}}, "structure": {"cell": {"a": 4.553, "c": 22.26}, "sites": [["Ba", "6c", 0, 0, 0.2583], ["Pt", "3a", 0, 0, 0]], "relaxed_in": "r²SCAN+rVV10", "starting_structure": "a calculated one from the Materials Cloud three-dimensional crystals database, as copied in the data set Massive Atomic Diversity"}, "ground_state": {"method": "r²SCAN+rVV10", "program": "dft", "energy_above_hull_meV_per_atom": 0, "magnetic_order": "none"}, "notes_on_the_results": {"notes": ["The zone's boundary is listed only where a wave doubles the cell. The softest mode there has 57% of its kinetic energy on Ba and 43% on Pt, and moves the atoms mostly perpendicular to c.", "The spectrum has no gap wider than 6 cm⁻¹.", "The remaining notes are on the crystal's structure and ground state.", "Only estimates put some other structures of this formula higher, so one may still be lower. They rest partly on a stored DFT result in the DFT code's r²SCAN, shifted by a fit to the scale of the DFT code's r²SCAN+rVV10, and partly on a structure that a learned potential relaxed, and DFT didn't."]}, "run_times": {"this_property": ["r²SCAN+rVV10 single point (3 atoms, 1,600 k-points): 15 s on 4 vCPUs (AMD EPYC).", "r²SCAN+rVV10 single point, 29 runs: from 12 s (3 atoms, 3,136 k-points) to 96 s (12 atoms, 400 k-points) on 16 vCPUs (AMD EPYC), summing to 27 min.", "phonopy, phonon spectrum and thermal properties from given force constants (3 atoms): 2 s on 4 vCPUs (AMD EPYC).", "phonopy, phonon density of states from given force constants (3 atoms): 2 s on 4 vCPUs (AMD EPYC).", "phonopy, phonon dispersion from given force constants (3 atoms): 2 s on 4 vCPUs (AMD EPYC).", "Together these used 7.3 vCPU-hours."]}}